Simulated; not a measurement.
{"material": "amorphous SiO₂/largely crystalline HfO₂ with an oxide layer of 75% Nb and 25% Ga", "family": "dipole layers between amorphous silica and largely crystalline hafnia", "design": {"dopant": "Ga", "codopant": "Nb", "share": 75}, "added_cations_1e14_per_cm2": {"Ga": 1.81, "Nb": 5.44}, "method": "Learned potentials made this structure. NEP89 quenched the two films, and PET-MAD relaxed them, and then, with every mass set to 25 u, melted the middle of the stack at 5000 K, held it at 3200 K for 4.5 ps, cooled it to 1400 K in 9 ps and then to 100 K, and relaxed it. r²SCAN at 500 eV (PAW, Γ point, dipole correction) then relaxed it for up to 12 steps, towards 0.12 eV/Å. Atoms tagged 0 stayed where the potentials put them, and those tagged 2 moved as one body. The undoped stacks' and crystalline oxides' values were calculated beforehand in the DFT code, with the same PAW files. A threshold shift is the vacuum step of a blank, which is the same stack with a layer of HfO₂, less this stack's.", "check_against_measurements": "This method missed its check: for six elements, differences between mean shifts were 0.32 V off, where 0.25 was allowed and predicting no change gives 0.44. That supports a large change's direction, and not its size. The other quantities are unchecked. No measured shift was compared for Ga. No measured shift was compared for Nb.", "limits": "There is no silicon channel, gate metal or fixed charge, and the layer was put at the interface by hand. The potentials have no explicit long-range electrostatics. PET-MAD's energies favour large dipoles more than r²SCAN's do, so it probably exaggerates differences between layers. The slab's free faces can set its gap. The melt's height is fixed by an assumed volume for each oxide, which the added thickness mostly repeats.", "note": "This is one small glass. Its step scatters from glass to glass by 0.6 to 1.2 V, depending on the layer, so only the mean of many is a prediction. A state's shares are as the DFT code divides it among the atoms, and another division would give other shares.", "zero_of_the_shifts": "The blank only adds HfO₂ to HfO₂, which should shift nothing, yet its vacuum step lies 0.26 ± 0.05 V from that of the stack with no layer, for an unknown cause. So the zero of these shifts is unsure by about that much, and those from the blank were mostly more negative than the measured ones. This layer's mean shift is negative from the blank and positive from the stack with no layer, so the calculation doesn't show which way it moves a threshold.", "threshold_shift_of_all_cells_V": {"mean": -0.053, "standard_error": 0.064, "cells": 125, "mean_from_the_stack_with_no_layer": 0.201}, "r2SCAN": {"vacuum_step_hafnia_less_silica_eV": -0.423, "slab_gap_eV": 2.962, "highest_filled_state_shares": {"Si": 0.0, "O": 0.95, "Hf": 0.05, "Nb": 0.0, "Ga": 0.0}, "lowest_empty_state_shares": {"Si": 0.01, "O": 0.34, "Hf": 0.03, "Nb": 0.62, "Ga": 0.0}, "threshold_shift_V": -0.198, "largest_force_left_eV_per_angstrom": 1.016, "dopants": {"Ga": {"effective_coordination_number": 5.04, "oxygen_bond_angstrom": 1.936, "share_of_its_oxygens_on_Si": 0.38, "share_of_its_oxygens_on_Hf": 0.38}, "Nb": {"effective_coordination_number": 4.93, "oxygen_bond_angstrom": 1.949, "share_of_its_oxygens_on_Si": 0.23, "share_of_its_oxygens_on_Hf": 0.73}}, "Si_O_Si_bridges": 43, "oxygens_on_one_Si": 10, "O_O_bonds": 0}, "structure_from_the_learned_potentials": {"cell_angstrom": [10.5, 10.5, 30.0], "elements": "Si O O Si Si O O O O Si O O O Si O Si O Si O O O O Si O Si Si Si Si O O Si O O O Si Si Si Si O O O O Si O O O Si O O O O O O O O Si O O O O O O O O O Si O Si O Si O Si O O O Hf O O Hf O Hf Hf Hf O O Hf Hf O Hf O O O Hf O Hf O O O O O Hf Hf O O Hf O Hf O O O O O O Hf Hf O O Hf O O O O O Hf O Hf O O O Hf O Hf O O O Hf Hf O O Hf O O O O O O Nb Nb O O O O O O Nb Nb Ga O O Ga O Nb O O O Nb O O O O", "tags": "01111010111010101101110001110011001101001000010100111111110111100010000121221121212121122221121111212221221111211112212212112222221221121211212111111111111111111111111111", "positions_angstrom": [[6.169, 8.598, 8.743], [0.99, 10.087, 11.649], [9.796, 3.136, 10.031], [9.971, 9.903, 11.136], [7.716, 5.5, 11.947], [3.147, 6.063, 6.983], [3.04, 5.054, 10.842], [7.966, 6.501, 6.24], [5.502, 8.574, 10.294], [6.382, 0.841, 13.542], [0.066, 0.364, 20.387], [3.481, 0.656, 8.403], [6.532, 2.15, 12.6], [1.668, 5.991, 7.674], [4.178, 6.883, 13.881], [1.436, 3.488, 6.374], [2.261, 8.809, 13.773], [2.277, 10.004, 12.633], [7.749, 8.847, 8.934], [10.194, 1.43, 13.582], [5.208, 0.804, 10.432], [2.138, 7.085, 11.98], [9.06, 3.06, 6.72], [9.16, 4.525, 7.364], [2.323, 1.757, 8.591], [10.347, 4.064, 11.242], [5.644, 3.503, 12.47], [1.867, 6.149, 10.689], [2.502, 4.258, 5.361], [5.231, 5.897, 5.583], [8.658, 7.687, 9.731], [0.497, 3.779, 15.001], [0.892, 1.212, 9.112], [1.892, 6.64, 9.153], [5.07, 9.877, 11.23], [9.271, 0.109, 13.82], [6.396, 6.218, 6.727], [2.585, 7.227, 13.553], [6.425, 4.864, 7.664], [9.197, 1.808, 7.753], [7.539, 6.623, 18.068], [5.918, 7.503, 7.583], [6.14, 3.351, 7.087], [2.119, 2.193, 7.038], [5.834, 2.175, 8.157], [2.871, 2.768, 9.721], [3.899, 4.96, 6.011], [3.53, 9.7, 11.664], [10.445, 3.09, 5.78], [4.702, 3.563, 6.338], [1.735, 6.268, 14.577], [2.37, 0.924, 13.419], [0.392, 5.501, 10.773], [1.269, 3.336, 11.828], [6.444, 4.538, 11.512], [2.812, 3.498, 11.16], [4.129, 3.069, 12.006], [9.285, 0.556, 10.205], [7.493, 2.953, 6.205], [7.223, 6.096, 13.388], [7.945, 6.702, 10.851], [9.894, 8.473, 10.396], [1.783, 9.61, 17.209], [9.209, 6.753, 8.571], [0.376, 6.528, 6.753], [5.028, 0.92, 8.822], [9.025, 9.819, 12.441], [9.854, 1.72, 9.236], [5.696, 10.062, 8.322], [9.309, 6.097, 7.123], [1.32, 4.409, 7.734], [1.785, 4.795, 15.309], [7.284, 10.138, 22.821], [9.041, 8.776, 20.977], [2.03, 2.402, 24.587], [5.534, 3.774, 23.111], [7.755, 0.432, 14.326], [5.528, 3.559, 20.906], [3.786, 6.357, 24.214], [1.968, 8.794, 20.925], [2.034, 3.772, 23.114], [5.536, 10.215, 19.421], [9.033, 9.024, 23.114], [5.252, 0.945, 20.897], [5.537, 5.212, 24.638], [7.276, 2.54, 20.41], [0.255, 7.484, 20.439], [7.282, 7.612, 22.63], [0.286, 6.359, 24.214], [0.281, 7.611, 22.63], [9.034, 7.653, 24.587], [5.576, 8.708, 20.991], [2.027, 10.163, 19.369], [5.536, 10.462, 24.637], [1.939, 4.999, 19.025], [3.697, 6.108, 18.717], [8.944, 6.267, 20.444], [9.052, 3.289, 21.067], [2.031, 7.652, 24.589], [0.166, 8.918, 18.935], [2.033, 9.023, 23.115], [7.286, 6.358, 24.213], [3.779, 7.611, 22.631], [0.076, 3.884, 18.984], [0.284, 1.109, 24.212], [0.284, 10.136, 22.824], [0.376, 2.384, 20.454], [5.683, 6.266, 20.085], [2.248, 1.103, 20.795], [2.918, 1.884, 15.868], [0.28, 2.36, 22.628], [3.799, 0.884, 18.736], [6.24, 10.079, 17.058], [9.985, 2.628, 17.366], [7.264, 7.427, 20.529], [9.034, 10.462, 24.637], [3.777, 2.36, 22.628], [5.346, 4.914, 18.411], [0.286, 4.888, 22.824], [2.035, 10.461, 24.638], [2.017, 3.667, 20.823], [5.531, 2.403, 24.583], [2.004, 6.339, 20.564], [3.836, 7.393, 20.399], [2.037, 5.21, 24.639], [3.784, 1.109, 24.212], [9.031, 2.403, 24.583], [3.784, 4.887, 22.824], [5.532, 7.653, 24.586], [9.034, 3.774, 23.112], [1.976, 4.768, 16.903], [7.285, 1.11, 24.21], [3.783, 10.136, 22.824], [6.391, 1.63, 18.632], [0.408, 1.293, 16.067], [5.533, 9.024, 23.113], [3.838, 2.278, 20.529], [7.28, 2.363, 22.627], [3.668, 3.564, 18.761], [7.62, 8.422, 17.058], [9.035, 5.212, 24.637], [7.278, 8.89, 19.057], [7.285, 4.889, 22.822], [3.836, 8.976, 19.184], [8.946, 10.14, 17.478], [7.631, 0.477, 20.469], [5.788, 6.247, 14.712], [0.056, 9.353, 16.693], [9.038, 4.512, 12.119], [9.248, 4.503, 16.945], [2.855, 3.876, 14.444], [5.434, 5.543, 16.421], [5.48, 4.141, 13.99], [9.14, 1.792, 18.977], [6.5, 1.469, 16.763], [9.042, 10.281, 19.53], [4.375, 2.97, 15.11], [1.287, 1.782, 18.423], [5.897, 10.086, 12.63], [2.973, 2.128, 17.647], [0.252, 6.286, 18.707], [8.968, 5.405, 18.502], [6.609, 7.726, 15.455], [8.157, 2.116, 16.474], [7.355, 4.21, 19.002], [1.262, 2.035, 14.582], [10.045, 9.651, 14.861], [5.47, 1.342, 14.818], [5.249, 2.996, 16.776], [9.541, 7.775, 16.668]]}, "structure_after_r2SCAN": {"cell_angstrom": [10.5, 10.5, 30.0], "elements": "Si O O Si Si O O O O Si O O O Si O Si O Si O O O O Si O Si Si Si Si O O Si O O O Si Si Si Si O O O O Si O O O Si O O O O O O O O Si O O O O O O O O O Si O Si O Si O Si O O O Hf O O Hf O Hf Hf Hf O O Hf Hf O Hf O O O Hf O Hf O O O O O Hf Hf O O Hf O Hf O O O O O O Hf Hf O O Hf O O O O O Hf O Hf O O O Hf O Hf O O O Hf Hf O O Hf O O O O O O Nb Nb O O O O O O Nb Nb Ga O O Ga O Nb O O O Nb O O O O", "tags": "01111010111010101101110001110011001101001000010100111111110111100010000121221121212121122221121111212221221111211112212212112222221221121211212111111111111111111111111111", "positions_angstrom": [[6.169, 8.598, 8.743], [0.821, 10.121, 11.627], [9.749, 3.134, 10.017], [9.832, 9.894, 11.083], [7.656, 5.534, 11.934], [3.147, 6.063, 6.983], [2.975, 5.064, 10.896], [7.966, 6.501, 6.24], [5.422, 8.573, 10.26], [6.215, 0.899, 13.376], [-0.052, 1.069, 19.903], [3.481, 0.656, 8.403], [6.519, 2.182, 12.427], [1.668, 5.991, 7.674], [4.003, 6.939, 13.837], [1.436, 3.488, 6.374], [2.168, 8.919, 13.697], [2.138, 10.084, 12.551], [7.749, 8.847, 8.934], [9.915, 1.482, 13.379], [5.173, 0.81, 10.419], [2.081, 7.205, 11.871], [9.06, 3.06, 6.72], [9.16, 4.525, 7.364], [2.323, 1.757, 8.591], [10.276, 4.074, 11.223], [5.622, 3.543, 12.352], [1.82, 6.164, 10.683], [2.502, 4.258, 5.361], [5.231, 5.897, 5.583], [8.635, 7.674, 9.724], [0.34, 3.909, 14.995], [0.892, 1.212, 9.112], [1.892, 6.64, 9.153], [4.947, 9.874, 11.173], [9.028, 0.152, 13.661], [6.396, 6.218, 6.727], [2.458, 7.34, 13.46], [6.425, 4.864, 7.664], [9.197, 1.808, 7.753], [6.947, 7.229, 17.991], [5.918, 7.503, 7.583], [6.14, 3.351, 7.087], [2.119, 2.193, 7.038], [5.834, 2.175, 8.157], [2.82, 2.8, 9.714], [3.899, 4.96, 6.011], [3.384, 9.803, 11.555], [10.445, 3.09, 5.78], [4.702, 3.563, 6.338], [1.445, 6.44, 14.373], [2.146, 1.017, 13.311], [0.351, 5.501, 10.754], [1.185, 3.328, 11.818], [6.409, 4.587, 11.4], [2.741, 3.505, 11.17], [4.081, 3.029, 11.973], [9.218, 0.532, 10.105], [7.493, 2.953, 6.205], [7.176, 6.139, 13.362], [7.895, 6.715, 10.82], [9.869, 8.445, 10.394], [1.507, 10.147, 16.922], [9.209, 6.753, 8.571], [0.376, 6.528, 6.753], [5.028, 0.92, 8.822], [8.765, 9.846, 12.29], [9.854, 1.72, 9.236], [5.696, 10.062, 8.322], [9.309, 6.097, 7.123], [1.32, 4.409, 7.734], [1.663, 4.971, 15.058], [7.11, 10.899, 22.455], [8.874, 9.502, 20.644], [1.856, 3.164, 24.221], [5.36, 4.535, 22.746], [7.536, 0.48, 14.261], [5.399, 4.378, 20.448], [3.612, 7.118, 23.848], [1.784, 9.533, 20.548], [1.86, 4.534, 22.748], [5.301, 10.908, 19.075], [8.859, 9.785, 22.748], [5.188, 1.754, 20.509], [5.362, 5.973, 24.272], [7.151, 3.241, 20.049], [0.086, 8.176, 20.116], [7.108, 8.373, 22.264], [0.112, 7.12, 23.848], [0.107, 8.372, 22.264], [8.859, 8.415, 24.221], [5.381, 9.498, 20.638], [1.85, 10.932, 19.002], [5.361, 11.223, 24.271], [1.841, 5.668, 18.726], [3.578, 6.823, 18.484], [8.814, 7.036, 19.982], [8.91, 3.976, 20.71], [1.857, 8.413, 24.223], [-0.13, 9.561, 18.603], [1.859, 9.784, 22.75], [7.111, 7.12, 23.848], [3.604, 8.372, 22.265], [-0.195, 4.643, 18.557], [0.11, 1.871, 23.846], [0.11, 10.898, 22.458], [0.177, 3.106, 20.035], [5.432, 7.004, 20.138], [2.057, 1.844, 20.461], [2.539, 2.142, 15.584], [0.106, 3.122, 22.262], [3.588, 1.601, 18.441], [5.915, 10.628, 16.812], [9.801, 3.344, 16.923], [7.105, 8.167, 20.199], [8.86, 11.223, 24.272], [3.603, 3.122, 22.262], [5.36, 5.656, 18.573], [0.111, 5.649, 22.459], [1.86, 11.222, 24.272], [1.823, 4.396, 20.426], [5.357, 3.165, 24.217], [1.814, 7.041, 20.277], [3.598, 8.148, 20.102], [1.862, 5.972, 24.273], [3.61, 1.871, 23.846], [8.857, 3.165, 24.217], [3.61, 5.648, 22.458], [5.357, 8.414, 24.22], [8.86, 4.536, 22.746], [2.007, 5.026, 16.64], [7.11, 1.871, 23.844], [3.609, 10.898, 22.458], [6.302, 2.244, 18.266], [-0.011, 1.498, 15.888], [5.359, 9.786, 22.747], [3.663, 2.98, 20.181], [7.105, 3.124, 22.261], [3.674, 4.29, 18.527], [7.218, 8.931, 16.811], [8.861, 5.973, 24.272], [7.084, 9.641, 18.785], [7.111, 5.65, 22.456], [3.629, 9.692, 18.828], [8.616, 10.682, 17.114], [7.616, 1.251, 20.24], [5.682, 6.403, 14.638], [-0.226, 9.767, 16.541], [8.978, 4.538, 12.101], [9.034, 5.262, 16.486], [2.69, 4.183, 14.08], [5.436, 5.751, 16.311], [5.38, 4.214, 13.821], [9.001, 2.451, 18.529], [6.298, 1.983, 16.424], [8.827, 10.986, 19.137], [4.059, 3.037, 14.618], [1.182, 2.628, 18.008], [5.759, 10.077, 12.566], [2.958, 2.952, 17.257], [0.212, 6.979, 18.318], [8.87, 6.263, 17.986], [6.322, 8.041, 15.23], [7.903, 2.778, 16.061], [7.351, 4.907, 18.693], [0.96, 2.091, 14.433], [9.871, 9.696, 14.648], [5.197, 1.487, 14.496], [4.743, 3.156, 16.364], [9.101, 8.13, 16.728]]}, "run_times": ["melt and quench of 2 cells with the learned potential PET-MAD, 64 runs (170 atoms): 2,083 to 6,668 s each on 4 vCPUs (AMD EPYC, Intel Xeon).", "r²SCAN relaxation, 128 runs (170 atoms): 102 to 1,479 s each on 16 vCPUs (AMD EPYC, Intel Xeon).", "HSE06 single point, 4 runs (170 atoms): 487 to 857 s each on 16 vCPUs (AMD EPYC, Intel Xeon)."]}